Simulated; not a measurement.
{"formula": "Ca2Cu(PO4)2", "space_group": "C2/m", "property": "magnetic ordering temperature, exchange couplings and magnons", "method": {"name": "r²SCAN+U (U = 3 eV on Cu) fit to collinear orders' energies, with a classical Monte Carlo", "program": "The DFT code and UppASD 6.0.2", "known_error": "Our tests had too few crystals with such spins to give its error."}, "notes": ["The couplings are from the energies of collinear orders, with the relaxed crystal held. 10 runs were made, in cells of up to 26 atoms. The k-meshes have 30 to 36 points.", "They are fitted to E = −Σ J e·e over pairs of unit vectors, so a positive J favours parallel spins. There are 5 couplings, out to 8.1 Å, which take in those of longer bonds. They have as many terms as there are energies, so nothing tests the fit.", "Without a U, this fit gave KCuF₃ five times its measured temperature, so with spins on Cu its temperatures may be far too high.", "The Curie–Weiss temperature is much rougher than an ordering temperature, and can have the wrong sign where couplings compete.", "A coupling's neighbours are the number of such pairs that an atom of its first site has, on average.", "With the same couplings, quantum spins S would have mean-field and Curie–Weiss temperatures (S + 1)/S times as large as these classical ones.", "With a U the couplings and magnons may still be too strong. Classical spins order too low, which can hide that in the temperature.", "The remaining notes are on the crystal's structure and ground state.", "In our tests on ten oxides and oxychlorides of divalent Cu, the gap in r²SCAN with a U missed measured ones by 0.4 eV on average, and was from 1.0 too narrow to 0.4 too wide.", "r²SCAN+U can choose the wrong magnetic order, or give one to a crystal that really has none."], "caution": "Some of these results are doubtful; see the notes after them.", "values": {"neel_temperature_K": null, "mean_field_temperature_K": 43, "curie_weiss_temperature_K": -44, "model_keeps_the_order": true, "magnon_bandwidth_meV": 23, "fastest_magnon_speed_km_per_s": 17, "mean_spins_with_what_they_induce_μB": {"Cu": 1.0}, "chief_couplings": [{"pair": "Cu–Cu", "distance_Å": 5.04, "neighbours": 2, "spins": "opposed", "J_meV": -5.6}, {"pair": "Cu–Cu", "distance_Å": 6.08, "neighbours": 4, "spins": "half opposed", "J_meV": -0.08}, {"pair": "Cu–Cu", "distance_Å": 6.31, "neighbours": 2, "spins": "parallel", "J_meV": 0.0}, {"pair": "Cu–Cu", "distance_Å": 7.38, "neighbours": 4, "spins": "half opposed", "J_meV": 0.0}, {"pair": "Cu–Cu", "distance_Å": 8.08, "neighbours": 4, "spins": "opposed", "J_meV": 0.0}]}, "structure": {"cell": {"a": 11.065, "b": 5.04, "c": 6.31, "beta": 108.67}, "sites": [["Ca", "4i", 0.3336, 0, 0.2768], ["Cu", "2a", 0, 0, 0], ["P", "4i", 0.3476, 0, 0.7801], ["O", "4i", 0.2118, 0, 0.6175], ["O", "4i", 0.4468, 0, 0.6608], ["O", "8j", 0.1374, 0.2543, 0.0628]], "relaxed_in": "r²SCAN+U (U = 3 eV on Cu)", "starting_structure": "a calculated one, made by putting other elements into a structure from the Materials Project or the Crystallography Open Database and relaxing it with the learned potential PET-OMat"}, "ground_state": {"method": "r²SCAN+U", "program": "dft", "energy_above_hull_meV_per_atom": 10, "magnetic_order": "antiferromagnetic"}, "notes_on_the_results": {"notes": ["All of one atom's couplings add up to: Cu +11.2 meV. In such a sum each counts as positive where it favours this order. In the model, parallel spins lie 11 meV per spin above this order, with the structure held.", "In the model this order is stable against every small turn, so no spiral, canting or other order lies lower.", "In a classical Monte Carlo (UppASD) it orders at 1.3 K, against 43 K in mean field. Its couplings of over a twentieth of the strongest join the spins only into chains. The Monte Carlo's figure then rests on what little holds the order together, and on the shape of the sample that was simulated, so it isn't given as a value. Whether and where the real crystal orders would also depend on quantum fluctuations and on the anisotropy, which is left out.", "The magnons are from linear spin-wave theory without anisotropy. The long waves' speed in the slowest direction couldn't be settled."]}, "run_times": {"this_property": ["r²SCAN+U single point, 10 runs (26 atoms, spin-polarised): from 9 s (32 k-points) to 20 s (36 k-points) on 16 vCPUs (AMD EPYC), summing to 2.1 min.", "UppASD, classical Heisenberg Monte Carlo temperature scan with the model's ground state and spin waves (2 spins and 16 couplings per cell, supercells of some thousands of spins): 36 s on 16 vCPUs (AMD EPYC).", "Together these used 43 vCPU-minutes."]}}